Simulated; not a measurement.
{"formula": "LaCoIrGe2", "space_group": "I-4m2", "property": "electric field gradients and quadrupole couplings", "method": {"name": "r²SCAN", "program": "dft", "known_error": "In our tests on 74 crystals, none a known magnet or with a U, 83 quadrupole couplings lay typically 10% from the measured ones, but small ones can be far off, and in four salts with nearly degenerate d orbitals Fe's Mössbauer splittings were mostly 1.6 to 3 times too large."}, "notes": ["Spin–orbit coupling is left out, which can move the gradients at and beside Ir. In our tests it moved some heavy elements' by next to nothing, and Bi's in Bi₂Se₃ by over half.", "The gradients are those of the magnetic state, whose order, uneven filling of the orbitals or slight distortion can give a site a gradient or an asymmetry that the structure's symmetry forbids.", "The remaining notes are on the crystal's structure and ground state.", "r²SCAN puts the magnetic metals Cr, Fe and Co too low in energy beside many of their compounds, so one that has been made can seem unstable, most of all where that element is among its competing phases."], "caution": "Some of these results are doubtful; see the notes after them.", "structure": {"cell": {"a": 4.219, "c": 10.268}, "sites": [["La", "2a", 0, 0, 0], ["Co", "2c", 0, 0.5, 0.25], ["Ir", "2d", 0, 0.5, 0.75], ["Ge", "4e", 0, 0, 0.3667]], "relaxed_in": "r²SCAN", "starting_structure": "a calculated one from the Alexandria database"}, "values": {"sites": null}, "ground_state": {"method": "r²SCAN", "program": "dft", "energy_above_hull_meV_per_atom": 26, "magnetic_order": "antiferromagnetic"}, "notes_on_the_results": {"notes": ["The gradients are for atoms at rest. Vzz is the tensor's principal value of largest size, in 10²¹ V/m², and η its asymmetry. C_Q is the size of eQVzz/h, for ¹⁹¹Ir, which has spin 3/2 and Q = +816 mb (Stone, IAEA, INDC(NDS)-0833, 2021). None is given as a value, since a gradient at Ir didn't settle.", "The gradient at Ir didn't settle, since its Vzz of about −0.30 changes by 0.19 on a coarser mesh of k-points.", "Vzz at other sites: La −7.94, Co −1.09, Ge +7.64.", "At another element's site that isn't called unsure, a coarser mesh of k-points may change the gradient by up to a quarter, or by 0.04 × 10²¹ V/m² where it is small.", "The remaining notes are on the crystal's structure and ground state.", "Only some starts reach its moments, and DFT often gives such a metal moments that the real one lacks, so this one's may not be real."]}, "run_times": {"this_property": ["r²SCAN single point with electric field gradients, 2 runs (10 atoms, spin-polarised, 800 eV cutoff): 2.2 min (1,024 k-points) and 4.4 min (2,160 k-points) on 16 vCPUs (AMD EPYC)."]}}